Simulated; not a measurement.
{"formula": "C16H16N6", "space_group": "P2_1/c", "property": "refractive index and optical absorption", "method": {"name": "r²SCAN+rVV10 by independent particles, moved to HSE06's gap, without excitons, local fields, phonons or spin–orbit coupling", "program": "dft", "known_error": "In our tests on three crystals of molecules or rare-gas atoms the refractive index was 6 to 9% too high, partly because their relaxed cells are denser than the measured ones."}, "notes": ["Local fields, which are strong in a molecule or a molecular ion, would lower the index most along its bonds, and can halve the birefringence.", "The onsets rest on HSE06's gap, which is too narrow in such crystals, and leave out excitons, which lower a real edge and so take back much of that error, or reverse it. In our two tests, that gap lay 0.3 and 0.4 eV above the measured edge of absorption."], "caution": "The crystal's structure or ground state is in some doubt; see the notes after the results.", "structure": {"cell": {"a": 10.312, "b": 4.114, "c": 15.417, "beta": 96.97}, "sites": [["C", "4e", 0.0496, 0.0906, 0.3453], ["C", "4e", 0.0499, 0.6007, 0.0194], ["C", "4e", 0.0529, 0.7026, 0.1068], ["C", "4e", 0.1474, 0.6034, 0.8833], ["C", "4e", 0.1514, 0.7064, 0.9726], ["C", "4e", 0.2393, 0.5116, 0.5931], ["C", "4e", 0.3358, 0.2071, 0.7207], ["C", "4e", 0.4442, 0.2153, 0.5864], ["H", "4e", 0.047, 0.1606, 0.2773], ["H", "4e", 0.2234, 0.6885, 0.846], ["H", "4e", 0.2374, 0.1677, 0.737], ["H", "4e", 0.3832, 0.1104, 0.2659], ["H", "4e", 0.4202, 0.2494, 0.5165], ["H", "4e", 0.3903, -0.02, 0.7301], ["H", "4e", 0.4679, -0.0401, 0.5994], ["H", "4e", 0.4691, 0.6376, 0.3916], ["N", "4e", 0.1479, 0.604, 0.644], ["N", "4e", 0.2466, 0.6011, 0.5096], ["N", "4e", 0.3329, 0.197, 0.1302]], "relaxed_in": "r²SCAN+rVV10", "starting_structure": "a measured one from the Crystallography Open Database"}, "values": {"refractive_index_at_long_wavelengths": 1.98, "electronic_permittivity": 3.92, "refractive_index_at_589_nm": 2.1, "refractive_index_at_589_nm_by_polarisation": {"along b": 1.97, "at 26° from c": 2.16, "at 33° from a": 2.24}, "birefringence_at_long_wavelengths": 0.217, "birefringence_at_589_nm": 0.271, "abbe_number": null, "onset_of_direct_absorption_at_1_per_μm_eV": 1.91, "onset_above_band_gap_eV": 0.48, "onset_of_direct_absorption_at_10_per_μm_eV": 2.5, "direct_absorption_at_589_nm_per_μm": 5.2, "efficiency_of_an_ideal_solar_cell_0.5_μm_thick_by_direct_absorption_percent": 14.9}, "ground_state": {"method": "r²SCAN+rVV10", "program": "dft", "energy_above_hull_meV_per_atom": 168, "magnetic_order": "none"}, "notes_on_the_results": {"notes": ["Every transition is moved up by 0.66 eV, which makes the least direct gap 1.91 eV, as in HSE06. The band gap in HSE06 is 1.43 eV, and without phonons nothing is absorbed between the two.", "The transition across r²SCAN+rVV10's least direct gap, at Γ, is weak: its Kane energy 2|p|²/m is 0.14 eV, as a mean over polarisations. The first transition at that point whose mean Kane energy is 1 eV or more lies 1.61 eV higher.", "Some polarisation reaches 1 per μm at 1.91 eV, and each has done so by 3.16 eV. But they don't all reach it at once until 4.23 eV.", "Up to 9 eV, the mean ε₂, smoothed by 0.1 eV, has 5 peaks, of which the lowest in energy and the most prominent are 1.4 at 2.5 eV, 4.4 at 3.6 eV, 8.0 at 4.4 eV and 2.3 at 6.5 eV.", "Light of 589 nm lies above the direct gap, so the index there is the real part of a complex one, which we haven't tested and which can change fast with the wavelength. The mean index doesn't rise from 656 nm to 486, where it is 2.30 and 2.05, so it has no Abbe number.", "Sunlight (AM1.5G) offers 31.6 mA/cm² above the band gap of 1.43 eV, of which a film 500 nm thick on a mirror, with no reflection at its front, absorbs 14.5 by direct transitions. With only the radiative loss of a perfect absorber with that gap, a film's efficiency would be 14.9%. With so indirect a gap a real film also absorbs with a phonon's help, as silicon does, and could be far more efficient.", "The remaining notes are on the crystal's structure and ground state.", "In our tests on crystals of molecules, so narrow a gap in r²SCAN+rVV10 was typically 25 to 40% narrower than HSE06's, which may itself be too narrow."]}, "run_times": {"this_property": ["HSE06 single point with band energies (76 atoms, 24 k-points, bands at 4 k-points): 54 s on 32 vCPUs (Intel Xeon).", "r²SCAN+rVV10 single point with independent-particle optics (76 atoms, 60 k-points, 30-point k-mesh for the optics, 278 bands, k·p interpolation between the k-points): 32 s on 16 vCPUs (AMD EPYC).", "r²SCAN+rVV10 single point with independent-particle optics (76 atoms, 60 k-points, 1 k-point for the optics, 89 empty bands): 47 s on 16 vCPUs (Intel Xeon).", "Together these used 50 vCPU-minutes."]}}